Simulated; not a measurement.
{"formula": "CaY2ZrO6", "space_group": "R3", "property": "point defect", "of": {"defect": "Ca vacancy"}, "method": {"name": "DD-RSH-CAM supercell at one k-point, with the atoms held where r²SCAN left them after a search in PBEsol, and corrected for its size", "program": "VASP 6.6.1, with our DFT code for the band gap and the permittivities, and pydefect 0.10.1 for the correction"}, "notes": ["Charges from +4 to −2 were calculated, in a supercell of 60 atoms whose images lie 10.0 Å apart. There, at one mean-value k-point, away from Γ, VASP relaxed 49 defect structures with PBEsol, and then, with r²SCAN, the best at each charge that the defect held. A relaxation stops, often at its first step in the second functional, once it is predicted to gain under 4 meV more in the first or 8 meV in the second, and that gain is counted. One that runs out of steps may have up to 50 meV left. The size correction (after Kumagai and Oba) uses a static permittivity of 14.8 to 15.3 by axis.", "At a charge of 0 or above, the vacancy's holes can bond the anions around it in many ways. So further starting structures brought those anions together, or moved one towards the empty site. The most promising new structures, if any, were also relaxed in r²SCAN, and count where it finds them clearly lower. A still lower one isn't ruled out.", "Only the nearest neighbours are listed, so longer bonds may be left out.", "The remaining notes are on the crystal's structure and ground state.", "The gap in r²SCAN is typically 20 to 30% too narrow, by our tests."], "caution": "Some of these results are doubtful; see the notes after them.", "structure": {"cell": {"a": 5.707, "c": 14.949}, "sites": [["Ca", "3a", 0, 0, 0], ["Y", "3a", 0, 0, 0.2188], ["Y", "3a", 0, 0, 0.7207], ["Zr", "3a", 0, 0, 0.5086], ["O", "9b", 0.01, 0.3697, 0.7807], ["O", "9b", 0.0586, 0.6748, 0.2741]], "relaxed_in": "r²SCAN", "starting_structure": "a calculated one from the Alexandria database"}, "values": {"host_band_gap_eV": 7.58, "stable_charges": null, "transition_levels": [{"charges": "+4/+3", "above_valence_band_eV": 0.66, "below_conduction_band_eV": 6.92}, {"charges": "+3/+1", "above_valence_band_eV": null, "below_conduction_band_eV": null}, {"charges": "+1/-1", "above_valence_band_eV": null, "below_conduction_band_eV": null}, {"charges": "-1/-2", "above_valence_band_eV": 2.59, "below_conduction_band_eV": 4.99}]}, "ground_state": {"method": "r²SCAN", "program": "our DFT code", "energy_above_hull_meV_per_atom": 43, "magnetic_order": "none"}, "notes_on_the_results": {"notes": ["VASP then ran DD-RSH-CAM on eight of the defect's structures and on the perfect cell, with the atoms held. Those are the states that were stable in r²SCAN or might become so, and the hybrid hasn't tested any other charge. The valence-band top is the perfect cell's highest level, moved by r²SCAN's step from its k-point to the true top, and the gap of 7.6 eV is DD-RSH-CAM's by our DFT code. DD-RSH-CAM's share of exact exchange falls from 100% at short range to 26% at long range, which is the inverse of the crystal's electronic permittivity, and is half way between at 0.3 Å. Where a band edge is made of d levels whose shell isn't full, DD-RSH-CAM's gap can be far too wide: by 1 to 3 eV in the monoxides from MnO to NiO (Liu et al., 2020, J. Phys.: Condens. Matter 32, 015502). In our tests it is 0.7 eV too wide in TiO₂, whose shell is empty, and in LiCoO₂, whose cobalt has no moment, it is 6.5 eV where HSE06 gives 4.2.", "At a charge of +2 and 0 its lowest structure was run only without spin, between two states that have spin. So a lower state there may have been missed, and the level that skips it isn't settled.", "A hybrid can put a charge's structures and spins in another order than r²SCAN does, and tends to favour bonds between anions. So any other one that r²SCAN had relaxed was to be repeated too, if by r²SCAN's differences of energy it would come within 0.2 eV of being stable in DD-RSH-CAM, or within 0.8 eV where it has more such bonds than r²SCAN's choice. None came so near.", "As the Fermi level rises through the gap, the defect's charge seems to go from +4 to +3, then +1, then −1, then −2. (+4/+3) lies 0.66 eV above the valence-band top and 6.92 eV below the conduction-band bottom. (+3/+1) isn't settled, and came out 1.85 eV above the valence-band top and 5.73 eV below the conduction-band bottom. It takes more than one electron at once, but there the charge +2 lies 0.06 eV higher, so near that a negative U isn't shown. (+1/−1) isn't settled, and came out 2.15 eV above the valence-band top and 5.43 eV below the conduction-band bottom. It takes more than one electron at once (negative U), and there the charge 0 lies 0.32 eV higher. (−1/−2) lies 2.59 eV above the valence-band top and 4.99 eV below the conduction-band bottom.", "At a charge of −2, its 6 nearest O (at first 2.29 to 2.46 Å away) move about 0.15 Å outwards. At a charge of −1, with one unpaired electron and 65% of the atoms' spin on one O, its 6 nearest O (at first 2.29 to 2.46 Å away) move by 0.1 to 0.3 Å outwards. At a charge of +1, with one unpaired electron and 71% of the atoms' spin on one O, one O atom nearby moves 2.7 Å, into the empty site, and then has 1 O at 1.36 Å. At a charge of +3, with one unpaired electron and 91% of the atoms' spin on two O, one O atom nearby moves 2.3 Å, into the empty site, and then has 2 O at 1.33 to 1.42 Å. At a charge of +4, one O atom nearby moves 3.0 Å, into the empty site, and then has 2 O at 1.44 to 1.47 Å, while one other O atom moves 2.1 Å towards the site, and 4 atoms have between them formed 3 O–O bonds of 1.44 to 1.47 Å.", "At a charge of +3, DD-RSH-CAM leaves a force of 3.0 eV/Å, net of any in the perfect cell, on an atom, so that state might gain up to some tenths of an eV by relaxing. With self-interaction taken out, the study in r²SCAN traps a hole 1.76 eV from the valence-band top, at a charge of −1. Methods can differ by half an eV or more on such a carrier, even on one structure.", "Where this defect's charge is +4, +3, +2 or +1, an atom has left its site, or a carrier lies some way off, so the defect has no clear centre. The size correction's point charge is then put at whichever of several places, among the defect's parts, makes the correction largest. One point charge describes so extended a defect only roughly, so those energies and their levels are less sure.", "In the study in r²SCAN, the last hole at a charge of +4 is bound hardly more deeply, if at all, than one that traps itself in the perfect crystal, which gains 0.76 eV with its self-interaction avoided. So it may belong or pass to the host, and that charge may not be stable."], "on_the_method": {"known_error": "This sort of defect wasn't checked systematically, but donors' levels deeper than 0.1 eV were 0.4 eV from measured ones on average, and anion vacancies' 0.2 eV."}}, "run_times": {"this_property": ["Our DFT code, r²SCAN DFPT permittivity and Born charges with their ground state (10 atoms, 4×4×4 k-mesh, further k-points of its own for the field's response): 9 s on 16 vCPUs (AMD EPYC).", "Our DFT code, RPA@r²SCAN dielectric matrix at one q-point with its ground state (10 atoms, 4 k-points, 1,262 empty bands, 150 eV screening cutoff): 5 s on 16 vCPUs (AMD EPYC).", "Our DFT code, DD-RSH-CAM single point (10 atoms, 50 k-points): 28 s on 16 vCPUs (Intel Xeon).", "Our DFT code, DD-RSH-CAM's screened stand-in single point with band energies (10 atoms, 50 k-points, bands at 6 k-points): 65 s on 16 vCPUs (Intel Xeon).", "Our DFT code, r²SCAN single point (10 atoms, 4×4×4 k-mesh): 6 s on 4 vCPUs (AMD EPYC).", "Our DFT code, HSE06 single point with band energies (10 atoms, 50 k-points, bands at 6 k-points): 74 s on 16 vCPUs (AMD EPYC).", "Our DFT code, r²SCAN single point with band energies (10 atoms, 5×5×5 k-mesh, bands at 4 k-points): 5 s on 4 vCPUs (AMD EPYC).", "Our DFT code, r²SCAN DFPT Γ-point phonons, permittivity and Born charges with their ground state (10 atoms, 4×4×4 k-mesh, further k-points of its own for the field's response): 19 s on 16 vCPUs (AMD EPYC).", "pydefect, finite-size charge corrections, 64 runs: 2 to 3 s each on 4 vCPUs, summing to 2.3 min.", "Its runs, timed or not, include those on the perfect crystal, and the semilocal search for the defect's structures."]}}